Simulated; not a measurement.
{"formula": "ZnGaAlS4", "space_group": "I-4", "property": "large polarons", "method": {"name": "r²SCAN, by Fröhlich's model and Feynman's solution of it, from the band masses, the Born charges and the vibrations at Γ", "program": "dft", "known_error": "In our tests on six simple semiconductors and halides, the electrons' coupling lay within 20% of the value that follows from measurements in five (listed by Devreese, arXiv:cond-mat/0004497) and was half of it in CuCl (whose measured phonon we took from memory), and holes, edges of d or f bands and compounds of Pb, Bi or Po weren't tested."}, "notes": ["Masses are in electron masses, at the polar phonons' energy from each band edge, and α is the Fröhlich coupling. The model leaves out short-range forces, which can trap a carrier whatever its α.", "Here k is in the reciprocal vectors of the cell that is given.", "The remaining notes are on the crystal's structure and ground state.", "The gap in r²SCAN is typically 20 to 30% too narrow, by our tests."], "values": {"electron_frohlich_coupling": 0.681, "electron_polaron_binding_meV": 30, "electron_polaron_mass_m_e": 0.33, "hole_frohlich_coupling": 1.55, "hole_polaron_binding_meV": 69, "hole_polaron_mass_m_e": null, "mean_longitudinal_polar_phonon_meV": 43}, "structure": {"cell": {"a": 5.311, "c": 10.383}, "sites": [["Zn", "2a", 0, 0, 0], ["Ga", "2c", 0, 0.5, 0.25], ["Al", "2b", 0, 0, 0.5], ["S", "8g", 0.2406, 0.2466, 0.6284]], "relaxed_in": "r²SCAN", "starting_structure": "a calculated one from the Materials Project"}, "ground_state": {"method": "r²SCAN", "program": "dft", "energy_above_hull_meV_per_atom": 3, "magnetic_order": "none"}, "notes_on_the_results": {"notes": ["ε∞ is 5.10 and ε₀ is 7.96, and 1/ε∞ − 1/ε₀, as a mean over directions, is 0.0706. The longitudinal polar modes that screen most lie between 23 and 59 meV.", "Electrons, at Γ: the conductivity mass is 0.29, and α uses ⟨√m⟩² = 0.28. Summed over the polar modes, α is 0.68, and with a mean phonon of 43 meV the length √(ħ/2mω) is 17.6 Å. The polaron is bound by 29.8 meV, and its mass is 0.33.", "Holes, at Γ: the conductivity mass is 1.2, and α uses ⟨√m⟩² = 1.5, over 3 bands. Summed over the polar modes, α is 1.55, and with a mean phonon of 43 meV the length √(ħ/2mω) is 7.7 Å. The polaron is bound by 68.5 meV, and its mass is 1.6. With the band's anisotropy, the coupling adds to the polaron's mass, to first order, as α = 1.89 would in a round band. The bands' mixing, which is left out, would make the polaron heavier. By direction and band, the masses run from about 0.24 to 6.6 or more, so one mass stands for them only roughly. The band is no ellipsoid, and by a rough estimate its warping could change the polaron's mass by over a fifth. So the polaron's mass counts as no value. Another valley at the zone-boundary point k = (0.5, 0.5, 0), 0.10 eV further from the gap, is left out.", "Each band within 0.12 eV of an edge is calculated out to 0.4 Å⁻¹ from it, and interpolated smoothly between the calculated directions. The conductivity mass is from the carriers' mean squared speed in those bands, by Boltzmann's weights. Their kT is set to two fifths of the phonons' energy, so that a parabolic band's current would be carried at that energy.", "For the coupling and the range of masses, a band is taken as a parabola in each direction, which understates α and the polaron's mass where it flattens further out. Where it doesn't reach the phonons' energy, the parabola is fitted where it comes nearest to that, and is rough. In the coupling, a split-off band counts by its Boltzmann factor at 300 K, or is left out if it's over 0.04 eV away and flat in some direction. A polaron's mass is the conductivity mass times the factor that Feynman's whole solution gives for the ellipsoid that best fits its band."]}, "run_times": {"this_property": ["r²SCAN DFPT Γ-point phonons, permittivity and Born charges with their ground state (7 atoms, 75 k-points, further k-points of its own for the field's response): 15 s on 16 vCPUs (AMD EPYC).", "r²SCAN single point with band energies, 4 runs (7 atoms, 75 k-points): from 6 s (bands at 5 k-points) to 10 s (bands at 49 k-points) on 4 vCPUs (AMD EPYC), summing to 30 s.", "r²SCAN single point with band energies (7 atoms, 75 k-points, bands at 169 k-points): 19 s on 4 vCPUs (Intel Xeon).", "Together these used 7.3 vCPU-minutes."]}}